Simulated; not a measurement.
{"formula": "Ni5Al3Ge2", "space_group": "Cmcm", "property": "relaxed structure and formation energy", "method": {"name": "r²SCAN", "program": "dft", "known_error": "On alloys and other crystals with few anions or none in our tests, it missed measured formation enthalpies by 0.05 eV per atom and volumes by 1.5% on average. Its competing phases and elements may have used any of our builds. Put on one zero, their energies agreed within 0.13 meV per atom in nine of ten, but about one magnetic run in fifty ended in another state."}, "notes": ["A learned potential took the relaxation's first steps, and DFT finished it. No distortion of lower symmetry was looked for, except any that an order of spins or orbitals brings, so the crystal may be unstable against one.", "The hull is built from a list of measured and predicted phases of these elements, in the same method. Most of those were relaxed by a learned potential and then loosely by DFT, which in a few left the potential's cell as it was.", "In our tests the cohesive energies of 22 transition metals missed by 0.4 eV per atom on average, and a compound carries its elements' errors in proportion.", "The states at the Fermi level are averaged over about 0.1 eV.", "A label such as Ni1 counts that element's sites, in the structure's order.", "The formation energy is relative to ferromagnetic fcc Ni, fcc Al and diamond Ge.", "Our list of phases has no other structure of this formula, so none was compared."], "values": {"formation_energy_eV_per_atom": -0.472, "energy_above_hull_meV_per_atom": 39, "cohesive_energy_eV_per_atom": 4.65, "band_gap_eV": 0.0, "states_at_fermi_level_per_eV_per_atom": 0.34, "unenhanced_sommerfeld_coefficient_mJ_per_K2_per_mol_of_atoms": 0.81, "density_g_per_cm3": 6.81, "volume_Å3_per_atom": 12.67, "magnetic_order": "none", "dimensions_of_bonding": 3, "is_polar": false, "nearest_neighbours_Å": {"Ni–Al": 2.38, "Ni–Ge": 2.41}, "neighbours": {"Ni1": "4 Ge (2 at 2.43 and 2 at 2.47 Å), 4 Ni (2 at 2.51 and 2 at 2.52 Å) and 2 Al at 2.52 Å", "Ni2": "4 Al (1 at 2.38, 1 at 2.41 and 2 at 2.54 Å), 3 Ge (2 at 2.41 and 1 at 2.71 Å) and 4 Ni (1 at 2.51, 2 at 2.57 and 1 at 2.60 Å)", "Ni3": "4 Al (2 at 2.41, 1 at 2.45 and 1 at 2.54 Å), 3 Ge (2 at 2.43 and 1 at 2.65 Å) and 4 Ni (1 at 2.52, 2 at 2.57 and 1 at 2.60 Å)", "Al1": "6 Ni (2 at 2.38 and 4 at 2.41 Å), 2 Ge at 2.77 Å and 4 Al at 2.81 Å", "Al2": "6 Ni at 2.41 to 2.54 Å, 4 Al (2 at 2.78 and 2 at 2.81 Å) and 1 Ge at 2.98 Å", "Ge1 and Ge2": "8 Ni at 2.41 to 2.71 Å and 2 Al at 2.77 to 2.98 Å"}, "shortest_distances_of_other_pairs_Å": {"Ge–Ge": 3.01}, "lowest_mixture_of_other_formulas": [{"formula": "NiAl", "space_group": "Pm-3m", "share_of_atoms": 0.6, "formation_energy_eV_per_atom": -0.676, "structure_is_from": "the Materials Project"}, {"formula": "NiGe", "space_group": "Pnma", "share_of_atoms": 0.4, "formation_energy_eV_per_atom": -0.263, "structure_is_from": "the Materials Project"}], "energy_above_that_mixture_meV_per_atom": 39}, "structure": {"cell": {"a": 3.865, "b": 12.003, "c": 10.923}, "sites": [["Ni", "4c", 0, 0.3377, 0.25], ["Ni", "8f", 0, 0.1587, 0.1312], ["Ni", "8f", 0, 0.4826, 0.6311], ["Al", "4a", 0, 0, 0], ["Al", "8f", 0, 0.3315, 0.0191], ["Ge", "4c", 0, 0.7101, 0.25], ["Ge", "4c", 0, 0.9607, 0.25]], "relaxed_in": "r²SCAN", "before_relaxation": {"source": "a guess, made by putting other elements into another crystal's structure, and relaxing or resizing it with learned potentials", "space_group": "Cmcm", "cell": {"a": 3.858, "b": 11.99, "c": 10.947}, "sites": [["Ni", "4c", 0, 0.3369, 0.25], ["Ni", "8f", 0, 0.1585, 0.131], ["Ni", "8f", 0, 0.4831, 0.6311], ["Al", "4a", 0, 0, 0], ["Al", "8f", 0, 0.3315, 0.0194], ["Ge", "4c", 0, 0.7095, 0.25], ["Ge", "4c", 0, 0.9601, 0.25]]}}, "notes_on_the_results": {"notes": ["The relaxed crystal is itself among the listed phases, one built by analogy with a form of Ni₅Ga₃Ge₂.", "No lower state came from starting with parallel spins."]}, "run_times": {"relaxation_and_ground_state": ["The learned potential PET-OMat, first guess at the structure, which DFT may not use (20 atoms): 10 s on 4 vCPUs (AMD EPYC).", "r²SCAN single point, 2 runs (20 atoms): 22 s (162 k-points, light settings) and 50 s (48 k-points, spin-polarised) on 4 vCPUs (Intel Xeon).", "r²SCAN single point, 3 runs (20 atoms): from 10 s to 27 s (both of those: 162 k-points, spin-polarised, light settings) on 16 vCPUs (AMD EPYC), summing to 49 s.", "r²SCAN relaxation, 2 runs (20 atoms): 18 s (432 k-points, 4 steps) and 20 s (180 k-points, 5 steps) on 16 vCPUs.", "r²SCAN single point with band energies (20 atoms, 180 k-points, bands at 168 k-points): 33 s on 16 vCPUs (Intel Xeon).", "Together these used 37 vCPU-minutes."]}}